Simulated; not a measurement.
{"formula": "NiAl8", "space_group": "I4/mmm", "property": "relaxed structure and formation energy", "method": {"name": "r²SCAN", "program": "dft", "known_error": "On alloys and other crystals with few anions or none in our tests, it missed measured formation enthalpies by 0.05 eV per atom and volumes by 1.5% on average. Its competing phases and elements may have used any of our builds. Put on one zero, their energies agreed within 0.13 meV per atom in nine of ten, but about one magnetic run in fifty ended in another state."}, "notes": ["A learned potential took the relaxation's first steps, and DFT finished it. No distortion of lower symmetry was looked for, except any that an order of spins or orbitals brings, so the crystal may be unstable against one.", "The hull is built from a list of measured and predicted phases of these elements, in the same method. Most of those were relaxed by a learned potential and then loosely by DFT, which in a few left the potential's cell as it was.", "In our tests the cohesive energies of 22 transition metals missed by 0.4 eV per atom on average, and a compound carries its elements' errors in proportion.", "The states at the Fermi level are averaged over about 0.1 eV.", "A label such as Al1 counts that element's sites, in the structure's order.", "The formation energy is relative to ferromagnetic fcc Ni and fcc Al.", "Our list of phases has no other structure of this formula, so none was compared."], "structure": {"cell": {"a": 8.334, "c": 3.889}, "sites": [["Ni", "2a", 0, 0, 0], ["Al", "8h", 0.3405, 0.3405, 0], ["Al", "8i", 0.3261, 0, 0]], "relaxed_in": "r²SCAN", "before_relaxation": {"source": "a calculated one from the Alexandria database", "space_group": "I4/mmm", "cell": {"a": 8.371, "c": 3.968}, "sites": [["Ni", "2a", 0, 0, 0], ["Al", "8h", 0.3403, 0.3403, 0], ["Al", "8i", 0.3247, 0, 0]]}}, "values": {"formation_energy_eV_per_atom": -0.099, "energy_above_hull_meV_per_atom": 84, "cohesive_energy_eV_per_atom": 3.81, "band_gap_eV": 0.0, "states_at_fermi_level_per_eV_per_atom": 0.41, "unenhanced_sommerfeld_coefficient_mJ_per_K2_per_mol_of_atoms": 0.97, "density_g_per_cm3": 3.37, "volume_Å3_per_atom": 15.01, "magnetic_order": "none", "dimensions_of_bonding": 3, "is_polar": false, "nearest_neighbours_Å": {"Al–Al": 2.66, "Ni–Al": 2.7}, "neighbours": {"Ni": "12 Al (8 at 2.70 and 4 at 2.72 Å) [cuboctahedron]", "Al1": "10 Al at 2.66 to 2.89 Å and 2 Ni at 2.70 Å [cuboctahedron]", "Al2": "1 Ni at 2.72 Å and 11 Al at 2.73 to 2.90 Å [cuboctahedron]"}, "shortest_distances_of_other_pairs_Å": {"Ni–Ni": 3.89}, "lowest_mixture_of_other_formulas": [{"formula": "Al", "share_of_atoms": 0.556}, {"formula": "NiAl3", "space_group": "Pnma", "share_of_atoms": 0.444, "formation_energy_eV_per_atom": -0.412, "structure_is_from": "the Materials Project"}], "energy_above_that_mixture_meV_per_atom": 84}, "notes_on_the_results": {"notes": ["No lower state came from starting with parallel or opposed spins."]}, "run_times": {"relaxation_and_ground_state": ["The learned potential PET-OMat, first guess at the structure, which DFT may not use (9 atoms): 9 s on 4 vCPUs (AMD EPYC).", "r²SCAN single point, 8 runs: from 3 s (9 atoms, 81 k-points, spin-polarised) to 23 s (18 atoms, 160 k-points, spin-polarised, light settings) on 4 vCPUs, summing to 74 s.", "r²SCAN single point (9 atoms, 648 k-points): 4 s on 16 vCPUs (AMD EPYC).", "r²SCAN relaxation, 2 runs (9 atoms): 8 s (648 k-points, 4 steps) and 15 s (320 k-points, 5 steps) on 4 vCPUs.", "r²SCAN single point with band energies (9 atoms, 320 k-points, bands at 159 k-points): 7 s on 4 vCPUs (Intel Xeon 6975P-C).", "Together these used 8.6 vCPU-minutes."]}}